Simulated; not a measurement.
{"material": "amorphous SiO₂/largely crystalline HfO₂ with an oxide layer of 50% Nb and 50% Zr, at 10.9×10¹⁴ cations/cm²", "family": "thinner and thicker dipole layers between amorphous silica and largely crystalline hafnia", "design": {"dopant": "Zr", "codopant": "Nb", "share": 50, "cations": 12}, "added_cations_1e14_per_cm2": {"Nb": 5.44, "Zr": 5.44}, "method": "Learned potentials made this structure. NEP89 quenched the two films, and PET-MAD relaxed them, and then, with every mass set to 25 u, melted the middle of the stack at 5000 K, held it at 3200 K for 4.5 ps, cooled it to 1400 K in 9 ps and then to 100 K, and relaxed it. r²SCAN at 500 eV (PAW, Γ point, dipole correction) then relaxed it for up to 12 steps, towards 0.12 eV/Å. Atoms tagged 0 stayed where the potentials put them, and those tagged 2 moved as one body. The undoped stacks' and crystalline oxides' values were calculated beforehand in the DFT code, with the same PAW files. A threshold shift is the vacuum step of a blank, which is the same stack with a layer of HfO₂, less this stack's. The blank's layer has as many cations as this one. What HSE06 adds to the blank is taken from a blank with eight. No cell was tested for whether bonds still join the silica to the hafnia.", "check_against_measurements": "At this dose the method failed its check. With La, Al and Y, mean shifts from the blank were 0.37 V off, where predicting no shift gives 0.29, though the three came out in the measured order. From the stack with no layer, which wasn't the check's zero, they were 0.20 V off. The measured values were interpolated or scaled from other doses, and the other elements and quantities are unchecked at this one. No measured shift was compared for Nb. No measured shift was compared for Zr.", "limits": "There is no silicon channel, gate metal or fixed charge, and the layer was put at the interface by hand. The potentials have no explicit long-range electrostatics. PET-MAD's energies favour large dipoles more than r²SCAN's do, so it probably exaggerates differences between layers. The slab's free faces can set its gap. The melt's height is fixed by an assumed volume for each oxide, which the added thickness mostly repeats.", "note": "This is one small glass. Its step scatters from glass to glass by 0.6 to 1.2 V, depending on the layer, so only the mean of many is a prediction. A state's shares are as the DFT code divides it among the atoms, and another division would give other shares.", "zero_of_the_shifts": "The blank only adds HfO₂ to HfO₂, which should shift nothing, yet its vacuum step lies 0.41 ± 0.05 V from that of the stack with no layer, for an unknown cause. So the zero of these shifts is unsure by about that much, and those from the blank were mostly more negative than the measured ones. This layer's mean shift is negative from the blank and positive from the stack with no layer, so the calculation doesn't show which way it moves a threshold.", "threshold_shift_of_all_cells_V": {"mean": -0.252, "standard_error": 0.07, "cells": 127, "mean_from_the_stack_with_no_layer": 0.148}, "r2SCAN": {"vacuum_step_hafnia_less_silica_eV": -1.197, "slab_gap_eV": 3.777, "highest_filled_state_shares": {"O": 0.95, "Si": 0.0, "Hf": 0.04, "Zr": 0.0, "Nb": 0.0}, "lowest_empty_state_shares": {"O": 0.31, "Si": 0.0, "Hf": 0.04, "Zr": 0.03, "Nb": 0.62}, "threshold_shift_V": 0.129, "largest_force_left_eV_per_angstrom": 0.099, "dopants": {"Nb": {"effective_coordination_number": 4.66, "oxygen_bond_angstrom": 1.91, "share_of_its_oxygens_on_Si": 0.17, "share_of_its_oxygens_on_Hf": 0.48}, "Zr": {"effective_coordination_number": 5.7, "oxygen_bond_angstrom": 2.088, "share_of_its_oxygens_on_Si": 0.16, "share_of_its_oxygens_on_Hf": 0.52}}, "Si_O_Si_bridges": 44, "oxygens_on_one_Si": 8, "O_O_bonds": 0}, "structure_from_the_learned_potentials": {"cell_angstrom": [10.5, 10.5, 31.0], "elements": "O O Si O Si O Si O O O O Si O Si O O Si O O O O O O Si O O O O Si O O O Si Si Si O O Si O O Si O Si O O Si Si O O Si O Si Si O Si Si O O O O O O O O O O O Si O O Si Si Hf O O Hf O Hf Hf O O O O O O Hf O Hf O O O O O Hf Hf O Hf Hf O O Hf Hf O O Hf Hf Hf O O Hf O Hf O O O O O O Hf Hf O O O Hf O Hf O O O O O O O O O O O O Hf O O O Hf Hf O O O O O Zr Zr O O O O Nb O Nb O O Nb O O O Nb Nb Zr O O O O Zr O Zr O O O O Nb O Zr O O", "tags": "111000110001001010101111110011110111101001001100010100001011100110110101222222112212222211212222122111211211212111222212121211211121111121121121111111111111111111111111111111111111111", "positions_angstrom": [[7.339, 5.136, 10.626], [3.176, 6.015, 10.06], [0.451, 7.434, 11.248], [10.055, 2.446, 9.044], [4.059, 4.326, 6.094], [10.076, 6.903, 7.885], [3.246, 6.606, 11.591], [8.628, 3.212, 12.846], [9.13, 8.247, 6.007], [6.52, 6.773, 7.848], [8.006, 0.011, 5.939], [4.592, 9.101, 10.608], [5.602, 4.932, 6.028], [1.937, 6.441, 5.786], [1.127, 7.659, 9.804], [5.473, 0.71, 6.676], [4.546, 4.788, 13.86], [7.048, 4.171, 8.08], [9.773, 6.316, 11.182], [9.766, 10.467, 7.792], [8.984, 0.296, 10.245], [5.373, 8.092, 9.66], [3.401, 9.843, 9.806], [3.064, 0.893, 9.529], [4.924, 4.301, 9.699], [10.349, 8.879, 11.696], [3.003, 5.303, 5.248], [2.064, 6.485, 7.411], [9.338, 10.164, 11.717], [6.068, 4.146, 13.756], [2.058, 3.738, 9.515], [4.082, 5.542, 12.485], [3.913, 1.186, 6.52], [8.142, 6.467, 11.222], [6.528, 4.061, 9.656], [5.618, 10.326, 11.124], [1.708, 6.856, 12.12], [9.46, 9.825, 6.302], [7.851, 6.897, 12.787], [7.665, 1.368, 8.133], [1.809, 9.397, 6.043], [7.866, 7.648, 10.074], [6.841, 5.403, 7.025], [6.835, 9.361, 8.052], [8.025, 9.715, 12.57], [0.886, 2.707, 9.995], [6.793, 7.977, 8.907], [0.389, 10.054, 5.518], [3.007, 0.001, 5.81], [5.593, 1.542, 10.996], [3.948, 2.685, 5.801], [3.413, 4.641, 9.197], [1.074, 7.456, 8.246], [0.328, 6.162, 5.481], [9.141, 1.09, 8.808], [9.542, 6.713, 6.359], [5.904, 1.851, 12.524], [3.537, 4.511, 7.574], [4.128, 1.788, 10.373], [6.644, 2.514, 10.199], [9.291, 6.476, 15.824], [3.166, 1.264, 7.966], [1.465, 8.93, 7.606], [10.009, 0.897, 12.546], [3.958, 8.092, 11.712], [2.218, 7.992, 5.281], [7.411, 1.774, 14.604], [7.465, 3.303, 14.009], [8.254, 5.712, 6.245], [1.588, 1.238, 10.067], [6.946, 0.243, 7.182], [10.098, 2.5, 12.728], [9.77, 8.843, 25.315], [2.766, 2.346, 23.746], [8.015, 4.75, 25.742], [8.019, 0.936, 24.227], [9.764, 2.348, 23.743], [4.517, 0.936, 24.23], [5.798, 2.582, 18.212], [8.005, 1.246, 22.015], [2.766, 7.594, 23.73], [1.018, 9.988, 25.747], [1.144, 8.991, 21.845], [8.021, 9.992, 25.748], [9.768, 5.066, 23.927], [6.269, 8.845, 25.319], [6.267, 10.321, 23.938], [1.02, 6.182, 24.21], [7.995, 6.521, 22.114], [7.924, 3.828, 21.899], [4.515, 9.991, 25.752], [0.907, 3.863, 22.049], [9.773, 7.594, 23.727], [2.768, 3.599, 25.328], [6.267, 3.602, 25.323], [8.016, 2.306, 25.699], [2.565, 2.764, 21.68], [9.766, 3.6, 25.325], [9.769, 10.32, 23.931], [6.403, 3.994, 19.868], [8.029, 0.008, 20.269], [8.001, 5.345, 20.435], [4.519, 2.304, 25.703], [4.349, 3.754, 21.499], [6.271, 7.917, 21.623], [1.018, 0.935, 24.225], [9.663, 2.646, 21.658], [1.748, 3.436, 19.8], [1.018, 7.546, 25.686], [2.52, 2.168, 18.377], [1.018, 4.744, 25.743], [4.651, 5.292, 20.01], [3.386, 3.674, 14.199], [2.784, 1.255, 20.366], [6.268, 5.067, 23.922], [8.021, 7.552, 25.681], [6.263, 2.347, 23.743], [2.77, 5.064, 23.929], [2.84, 7.743, 21.601], [8.019, 6.185, 24.208], [1.034, 6.529, 22.082], [4.519, 4.748, 25.744], [6.345, 6.54, 20.122], [2.768, 8.843, 25.318], [0.86, 1.208, 21.936], [9.814, 8.0, 21.664], [1.014, 2.301, 25.7], [4.566, 6.44, 21.988], [9.458, 1.692, 19.822], [6.263, 9.393, 20.116], [6.27, 7.597, 23.729], [0.529, 5.241, 18.288], [1.219, 0.463, 18.529], [2.783, 9.24, 20.035], [6.308, 1.448, 19.957], [0.278, 8.388, 17.539], [4.522, 7.551, 25.681], [4.7, 1.193, 22.066], [6.207, 2.685, 21.616], [2.768, 10.319, 23.934], [8.403, 5.005, 18.177], [4.493, 8.972, 21.855], [4.518, 6.183, 24.208], [9.722, 3.197, 18.337], [2.765, 6.225, 20.151], [3.116, 2.143, 16.352], [5.973, 1.19, 16.671], [2.169, 10.132, 15.84], [6.802, 6.911, 15.892], [4.137, 0.172, 16.212], [6.532, 0.242, 13.557], [4.816, 10.371, 14.387], [0.357, 3.16, 11.453], [4.221, 0.879, 18.362], [8.23, 4.172, 15.168], [1.209, 10.379, 20.346], [4.109, 3.54, 18.742], [7.84, 0.59, 16.623], [8.05, 9.038, 21.769], [2.517, 7.162, 16.574], [1.848, 3.273, 15.299], [1.374, 4.982, 15.556], [9.663, 4.095, 20.176], [0.852, 2.843, 17.156], [0.438, 9.731, 16.29], [4.338, 7.039, 16.574], [4.561, 10.482, 20.376], [9.738, 0.705, 16.253], [7.966, 10.192, 18.175], [0.556, 2.686, 14.051], [4.672, 6.209, 18.148], [0.909, 5.302, 20.377], [8.034, 2.385, 17.606], [8.314, 7.81, 14.608], [9.917, 9.608, 20.209], [6.092, 4.169, 16.903], [9.709, 6.634, 20.215], [7.497, 9.653, 15.261], [7.514, 5.26, 16.521], [10.143, 8.769, 14.884], [0.594, 6.471, 16.813], [4.729, 8.848, 16.803], [4.498, 5.912, 15.02]]}, "structure_after_r2SCAN": {"cell_angstrom": [10.5, 10.5, 31.0], "elements": "O O Si O Si O Si O O O O Si O Si O O Si O O O O O O Si O O O O Si O O O Si Si Si O O Si O O Si O Si O O Si Si O O Si O Si Si O Si Si O O O O O O O O O O O Si O O Si Si Hf O O Hf O Hf Hf O O O O O O Hf O Hf O O O O O Hf Hf O Hf Hf O O Hf Hf O O Hf Hf Hf O O Hf O Hf O O O O O O Hf Hf O O O Hf O Hf O O O O O O O O O O O O Hf O O O Hf Hf O O O O O Zr Zr O O O O Nb O Nb O O Nb O O O Nb Nb Zr O O O O Zr O Zr O O O O Nb O Zr O O", "tags": "111000110001001010101111110011110111101001001100010100001011100110110101222222112212222211212222122111211211212111222212121211211121111121121121111111111111111111111111111111111111111", "positions_angstrom": [[7.318, 5.118, 10.581], [3.126, 6.074, 9.949], [0.404, 7.412, 11.23], [10.055, 2.446, 9.044], [4.059, 4.326, 6.094], [10.076, 6.903, 7.885], [3.186, 6.617, 11.5], [8.442, 3.124, 12.652], [9.13, 8.247, 6.007], [6.52, 6.773, 7.848], [8.006, 0.011, 5.939], [4.563, 9.101, 10.601], [5.602, 4.932, 6.028], [1.937, 6.441, 5.786], [1.086, 7.695, 9.8], [5.473, 0.71, 6.676], [4.384, 4.742, 13.677], [7.048, 4.171, 8.08], [9.751, 6.273, 11.152], [9.766, 10.467, 7.792], [8.945, 0.258, 10.214], [5.393, 8.1, 9.691], [3.402, 9.844, 9.768], [3.039, 0.891, 9.521], [4.896, 4.319, 9.7], [10.295, 8.841, 11.705], [3.003, 5.303, 5.248], [2.064, 6.485, 7.411], [9.273, 10.116, 11.687], [5.901, 4.126, 13.613], [2.044, 3.747, 9.523], [4.027, 5.49, 12.279], [3.913, 1.186, 6.52], [8.12, 6.438, 11.162], [6.496, 4.061, 9.63], [5.568, 10.346, 11.142], [1.666, 6.828, 12.083], [9.46, 9.825, 6.302], [7.749, 6.87, 12.683], [7.665, 1.368, 8.133], [1.809, 9.397, 6.043], [7.897, 7.634, 10.025], [6.841, 5.403, 7.025], [6.835, 9.361, 8.052], [7.958, 9.637, 12.512], [0.874, 2.71, 9.992], [6.793, 7.977, 8.907], [0.389, 10.054, 5.518], [3.007, 0.001, 5.81], [5.56, 1.571, 10.96], [3.948, 2.685, 5.801], [3.389, 4.654, 9.184], [1.074, 7.456, 8.246], [0.328, 6.162, 5.481], [9.141, 1.09, 8.808], [9.542, 6.713, 6.359], [5.912, 1.903, 12.472], [3.537, 4.511, 7.574], [4.085, 1.796, 10.374], [6.605, 2.506, 10.136], [9.064, 6.382, 15.58], [3.166, 1.264, 7.966], [1.465, 8.93, 7.606], [9.925, 0.863, 12.495], [3.896, 8.098, 11.681], [2.218, 7.992, 5.281], [7.261, 1.701, 14.484], [7.259, 3.2, 13.801], [8.254, 5.712, 6.245], [1.57, 1.236, 10.064], [6.946, 0.243, 7.182], [9.938, 2.472, 12.629], [9.369, 8.896, 25.021], [2.365, 2.398, 23.452], [7.614, 4.802, 25.448], [7.618, 0.988, 23.933], [9.363, 2.4, 23.45], [4.116, 0.988, 23.936], [5.472, 2.631, 17.924], [7.62, 1.295, 21.729], [2.365, 7.646, 23.436], [0.617, 10.04, 25.453], [0.743, 9.04, 21.579], [7.62, 10.044, 25.454], [9.367, 5.119, 23.633], [5.868, 8.897, 25.025], [5.866, 10.373, 23.644], [0.618, 6.234, 23.916], [7.609, 6.563, 21.809], [7.534, 3.864, 21.596], [4.114, 10.044, 25.459], [0.537, 3.906, 21.764], [9.372, 7.646, 23.433], [2.367, 3.652, 25.034], [5.866, 3.655, 25.029], [7.615, 2.358, 25.405], [2.182, 2.787, 21.386], [9.365, 3.652, 25.032], [9.368, 10.373, 23.638], [6.02, 4.022, 19.573], [7.629, 0.024, 20.023], [7.615, 5.37, 20.121], [4.118, 2.356, 25.409], [3.956, 3.783, 21.198], [5.871, 7.938, 21.331], [0.617, 0.987, 23.932], [9.286, 2.692, 21.375], [1.356, 3.428, 19.51], [0.617, 7.598, 25.392], [2.195, 2.15, 18.117], [0.617, 4.796, 25.45], [4.263, 5.315, 19.722], [3.217, 3.633, 13.956], [2.37, 1.252, 20.082], [5.867, 5.12, 23.628], [7.62, 7.604, 25.387], [5.862, 2.399, 23.449], [2.369, 5.116, 23.636], [2.444, 7.771, 21.307], [7.618, 6.237, 23.914], [0.632, 6.577, 21.784], [4.118, 4.801, 25.45], [5.943, 6.559, 19.832], [2.366, 8.895, 25.024], [0.482, 1.233, 21.677], [9.403, 8.008, 21.37], [0.612, 2.353, 25.406], [4.167, 6.477, 21.7], [9.199, 1.697, 19.565], [5.87, 9.41, 19.841], [5.869, 7.649, 23.435], [0.169, 5.232, 17.993], [0.844, 0.387, 18.214], [2.369, 9.257, 19.771], [5.935, 1.471, 19.682], [0.114, 8.304, 17.536], [4.12, 7.603, 25.387], [4.289, 1.243, 21.772], [5.819, 2.721, 21.323], [2.367, 10.371, 23.64], [8.051, 5.032, 17.922], [4.093, 8.998, 21.571], [4.117, 6.235, 23.915], [9.456, 3.224, 18.076], [2.377, 6.241, 19.868], [2.92, 2.152, 16.133], [5.698, 1.189, 16.468], [1.939, 10.118, 15.732], [6.61, 6.923, 15.644], [3.914, 0.156, 15.982], [6.378, 0.156, 13.421], [4.608, 10.348, 14.14], [0.289, 3.15, 11.423], [3.851, 0.806, 18.11], [8.022, 4.084, 14.968], [0.786, 10.39, 20.111], [3.751, 3.515, 18.468], [7.611, 0.627, 16.435], [7.644, 9.07, 21.506], [2.236, 7.294, 16.192], [1.687, 3.294, 15.107], [1.299, 5.001, 15.427], [9.289, 4.123, 19.897], [0.598, 2.828, 16.907], [0.273, 9.762, 16.385], [4.03, 7.064, 16.294], [4.164, 10.498, 20.095], [9.491, 0.675, 16.126], [7.661, 10.184, 17.971], [0.311, 2.724, 13.974], [4.246, 6.18, 17.857], [0.525, 5.33, 20.082], [7.743, 2.409, 17.394], [8.158, 7.838, 14.466], [9.514, 9.609, 19.951], [5.781, 4.183, 16.625], [9.323, 6.652, 19.919], [7.259, 9.652, 15.104], [7.246, 5.238, 16.234], [9.952, 8.74, 14.979], [0.335, 6.515, 16.546], [4.524, 8.842, 16.56], [4.288, 5.903, 14.791]]}, "run_times": ["melt and quench of 2 cells with the learned potential PET-MAD, 64 runs (183 atoms): 2,606 to 5,944 s each on 4 vCPUs (AMD EPYC, Intel Xeon).", "r²SCAN relaxation, 127 runs (183 atoms): 111 to 763 s each on 16 vCPUs (AMD EPYC, Intel Xeon).", "HSE06 single point, 4 runs (183 atoms): 611 to 882 s each on 16 vCPUs (AMD EPYC, Intel Xeon)."]}